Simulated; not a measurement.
{"series": "The Be–Zr system: Hall coefficients", "what_changes": "the structure, and the share of Zr where the formulas differ", "about": "These values are gathered from the members' own records, and the series may have further members that aren't given here. A pair of members is compared in the methods that have both. The methods disagree on it if two put it in opposite orders, each by more than any stated margin, and it's otherwise too close to tell if one is within that margin. Signs are counted likewise. A percentage is null where the mean size is within the margin. Agreement between methods doesn't show that they're right.", "quantities": [{"quantity": "the mean weak-field Hall coefficient at 295 K, for equal mean free paths, in 1e-10 m³/C", "methods_and_checks": ["Plane-wave PAW DFT, on perfect crystals at zero pressure, some of which may really be disordered, or stable only at another pressure or temperature. The main method is r²SCAN. Every method takes the main one's 0 K lattice. The transport is semiclassical, and the scattering isn't calculated: all states are assumed to have equal paths. The mean is a third of the Hall tensor's trace, and is negative for electrons. Our Hall coefficients missed their lab check, which was fixed beforehand for equal paths. In 15 nonmagnetic compounds at room temperature, two of them silicides and none an aluminide, the main method's differed from the measured ones by a median 59%, with one sign wrong, and 5 of 14 elements' signs were wrong too. For equal times the compounds' differed by 57%, with no sign wrong. With the phonons' own scattering they differed by 39%, with no sign wrong, in the 14 that gave a value. Most of the measurements are of films or were read off figures, and three doubtful ones were left out. Other studies of three of our worst misses, which we looked for only afterwards, differ from those used by up to tenfold and lie nearer to ours, so these figures may overstate our errors up to twofold."], "members": [{"member": "Zr2Be17 (R-3m)", "note": "In HSE06 the program warned of a possible lower state, with a gap or unpaired spins, though true metals can get that warning too. None was searched for. In r²SCAN its bands' parts of the mean Hall coefficient for equal paths nearly cancel, so unequal scattering could change even its sign.", "r²SCAN": 1.05, "PBEsol": 0.693, "LAK": 1.33, "HSE06": 1.33, "r²SCAN with spin–orbit coupling": 1.08}, {"member": "ZrBe5 (P6/mmm)", "r²SCAN": 7.29, "PBEsol": 7.88, "LAK": 6.49, "HSE06": 6.85, "r²SCAN with spin–orbit coupling": 7.31}, {"member": "ZrBe2 (P6/mmm)", "note": "In HSE06 the program warned of a possible lower state, with a gap or unpaired spins, though true metals can get that warning too. None was searched for. Its lattice has imaginary harmonic phonons at 295 K in r²SCAN, PBEsol and RPBE, of up to 43i meV. Whether the real crystal keeps this structure wasn't calculated.", "r²SCAN": 1.44, "PBEsol": 1.43, "LAK": 1.48, "HSE06": 1.5, "r²SCAN with spin–orbit coupling": 1.44}], "agreement": {"margin": 0.05, "all methods": {"on_each_member's_sign": {"agree": 3, "disagree": 0}, "on_each_pair's_order": {"agree": 3, "disagree": 0}}, "PBEsol against r²SCAN": {"on_each_member's_sign": {"agree": 3, "disagree": 0}, "on_each_pair's_order": {"agree": 3, "disagree": 0}, "mean_difference": 0.0743, "mean_absolute_difference_as_percent_of_the_mean_size": 9.8, "mean_absolute_difference_in_changes_between_members_as_percent_of_their_mean_size": 15.2}, "LAK against r²SCAN": {"on_each_member's_sign": {"agree": 3, "disagree": 0}, "on_each_pair's_order": {"agree": 3, "disagree": 0}, "mean_difference": -0.16, "mean_absolute_difference_as_percent_of_the_mean_size": 11.5, "mean_absolute_difference_in_changes_between_members_as_percent_of_their_mean_size": 17.3}, "HSE06 against r²SCAN": {"on_each_member's_sign": {"agree": 3, "disagree": 0}, "on_each_pair's_order": {"agree": 3, "disagree": 0}, "mean_difference": -0.0333, "mean_absolute_difference_as_percent_of_the_mean_size": 8.0, "mean_absolute_difference_in_changes_between_members_as_percent_of_their_mean_size": 11.5}, "r²SCAN with spin–orbit coupling against r²SCAN": {"on_each_member's_sign": {"agree": 3, "disagree": 0}, "on_each_pair's_order": {"agree": 3, "disagree": 0}, "mean_difference": 0.0167, "mean_absolute_difference_as_percent_of_the_mean_size": 0.5, "mean_absolute_difference_in_changes_between_members_as_percent_of_their_mean_size": 0.5}}}, {"quantity": "the mean weak-field Hall coefficient at 295 K, for equal relaxation times, in 1e-10 m³/C", "methods_and_checks": ["Plane-wave PAW DFT, on perfect crystals at zero pressure, some of which may really be disordered, or stable only at another pressure or temperature. The main method is r²SCAN. Every method takes the main one's 0 K lattice. The transport is semiclassical, and the scattering isn't calculated: all states are assumed to have equal times. The mean is a third of the Hall tensor's trace, and is negative for electrons. Our Hall coefficients missed their lab check, which was fixed beforehand for equal paths. In 15 nonmagnetic compounds at room temperature, two of them silicides and none an aluminide, the main method's differed from the measured ones by a median 59%, with one sign wrong, and 5 of 14 elements' signs were wrong too. For equal times the compounds' differed by 57%, with no sign wrong. With the phonons' own scattering they differed by 39%, with no sign wrong, in the 14 that gave a value. Most of the measurements are of films or were read off figures, and three doubtful ones were left out. Other studies of three of our worst misses, which we looked for only afterwards, differ from those used by up to tenfold and lie nearer to ours, so these figures may overstate our errors up to twofold."], "members": [{"member": "Zr2Be17 (R-3m)", "note": "In HSE06 the program warned of a possible lower state, with a gap or unpaired spins, though true metals can get that warning too. None was searched for. In r²SCAN its bands' parts of the mean Hall coefficient for equal paths nearly cancel, so unequal scattering could change even its sign.", "r²SCAN": 1.64, "PBEsol": 1.46, "LAK": 1.95, "HSE06": 2.1, "r²SCAN with spin–orbit coupling": 1.61}, {"member": "ZrBe5 (P6/mmm)", "r²SCAN": 8.87, "PBEsol": 9.28, "LAK": 8.55, "HSE06": 8.93, "r²SCAN with spin–orbit coupling": 8.93}, {"member": "ZrBe2 (P6/mmm)", "note": "In HSE06 the program warned of a possible lower state, with a gap or unpaired spins, though true metals can get that warning too. None was searched for. Its lattice has imaginary harmonic phonons at 295 K in r²SCAN, PBEsol and RPBE, of up to 43i meV. Whether the real crystal keeps this structure wasn't calculated.", "r²SCAN": 1.75, "PBEsol": 1.66, "LAK": 1.82, "HSE06": 1.9, "r²SCAN with spin–orbit coupling": 1.76}], "agreement": {"margin": 0.05, "all methods": {"on_each_member's_sign": {"agree": 3, "disagree": 0}, "on_each_pair's_order": {"agree": 2, "disagree": 1}}, "PBEsol against r²SCAN": {"on_each_member's_sign": {"agree": 3, "disagree": 0}, "on_each_pair's_order": {"agree": 3, "disagree": 0}, "mean_difference": 0.0467, "mean_absolute_difference_as_percent_of_the_mean_size": 5.5, "mean_absolute_difference_in_changes_between_members_as_percent_of_their_mean_size": 8.2}, "LAK against r²SCAN": {"on_each_member's_sign": {"agree": 3, "disagree": 0}, "on_each_pair's_order": {"agree": 2, "disagree": 1}, "mean_difference": 0.02, "mean_absolute_difference_as_percent_of_the_mean_size": 5.7, "mean_absolute_difference_in_changes_between_members_as_percent_of_their_mean_size": 8.7}, "HSE06 against r²SCAN": {"on_each_member's_sign": {"agree": 3, "disagree": 0}, "on_each_pair's_order": {"agree": 2, "disagree": 1}, "mean_difference": 0.223, "mean_absolute_difference_as_percent_of_the_mean_size": 5.5, "mean_absolute_difference_in_changes_between_members_as_percent_of_their_mean_size": 5.5}, "r²SCAN with spin–orbit coupling against r²SCAN": {"on_each_member's_sign": {"agree": 3, "disagree": 0}, "on_each_pair's_order": {"agree": 3, "disagree": 0}, "mean_difference": 0.0133, "mean_absolute_difference_as_percent_of_the_mean_size": 0.8, "mean_absolute_difference_in_changes_between_members_as_percent_of_their_mean_size": 1.2}}}, {"quantity": "the transverse magnetoresistance at 295 K, in 10 T and for a path of 10 nm, in %", "methods_and_checks": ["Plane-wave PAW DFT, on perfect crystals at zero pressure, some of which may really be disordered, or stable only at another pressure or temperature. The main method is r²SCAN. Every method takes the main one's 0 K lattice. The transport is semiclassical, and the scattering isn't calculated: all states are assumed to have equal paths. It's a mean over three axes at right angles, and has no lab check."], "members": [{"member": "Zr2Be17 (R-3m)", "note": "In HSE06 the program warned of a possible lower state, with a gap or unpaired spins, though true metals can get that warning too. None was searched for.", "r²SCAN": 3.3, "PBEsol": 3.3, "LAK": 3.3, "HSE06": 3.3, "r²SCAN with spin–orbit coupling": 3.3}, {"member": "ZrBe5 (P6/mmm)", "r²SCAN": 1.8, "PBEsol": 1.9, "LAK": 1.8, "HSE06": 1.7, "r²SCAN with spin–orbit coupling": 1.7}, {"member": "ZrBe2 (P6/mmm)", "note": "In HSE06 the program warned of a possible lower state, with a gap or unpaired spins, though true metals can get that warning too. None was searched for. Its lattice has imaginary harmonic phonons at 295 K in r²SCAN, PBEsol and RPBE, of up to 43i meV. Whether the real crystal keeps this structure wasn't calculated.", "r²SCAN": 0.28, "PBEsol": 0.28, "LAK": 0.27, "HSE06": 0.25, "r²SCAN with spin–orbit coupling": 0.27}], "agreement": {"margin": 0.01, "all methods": {"on_each_member's_sign": {"agree": 3, "disagree": 0}, "on_each_pair's_order": {"agree": 3, "disagree": 0}}, "PBEsol against r²SCAN": {"on_each_member's_sign": {"agree": 3, "disagree": 0}, "on_each_pair's_order": {"agree": 3, "disagree": 0}, "mean_difference": 0.0333, "mean_absolute_difference_as_percent_of_the_mean_size": 1.9, "mean_absolute_difference_in_changes_between_members_as_percent_of_their_mean_size": 3.3}, "LAK against r²SCAN": {"on_each_member's_sign": {"agree": 3, "disagree": 0}, "on_each_pair's_order": {"agree": 3, "disagree": 0}, "mean_difference": -0.00333, "mean_absolute_difference_as_percent_of_the_mean_size": 0.2, "mean_absolute_difference_in_changes_between_members_as_percent_of_their_mean_size": 0.3}, "HSE06 against r²SCAN": {"on_each_member's_sign": {"agree": 3, "disagree": 0}, "on_each_pair's_order": {"agree": 3, "disagree": 0}, "mean_difference": -0.0433, "mean_absolute_difference_as_percent_of_the_mean_size": 2.4, "mean_absolute_difference_in_changes_between_members_as_percent_of_their_mean_size": 3.3}, "r²SCAN with spin–orbit coupling against r²SCAN": {"on_each_member's_sign": {"agree": 3, "disagree": 0}, "on_each_pair's_order": {"agree": 3, "disagree": 0}, "mean_difference": -0.0367, "mean_absolute_difference_as_percent_of_the_mean_size": 2.0, "mean_absolute_difference_in_changes_between_members_as_percent_of_their_mean_size": 3.3}}}]}